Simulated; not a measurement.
{"property": "hyperfine couplings of a paramagnetic defect, as ESR and ENDOR would see them", "host": "α-quartz SiO₂", "formula": "SiO2", "defect": "Ga on a site of Si", "symbol": "Ga_Si", "charge": 0, "spin_S": "1/2", "method": "Every coupling is calculated by DFT, and not measured, in the plane-wave PAW program VASP 6.6.1 (a patched build), with the tensors as in Szász, Hornos, Marsman and Gali (Phys. Rev. B 88, 075202). Each is under its method's name: the screened hybrid HSE06; DD-PBE0, an unscreened hybrid with a share of 1/ε∞ = 0.417 of exact exchange (with ε∞ from r²SCAN in our DFT code); the meta-GGA r²SCAN; or the GGA PBEsol. With less exact exchange a trapped carrier tends to spread further. The cell has 144 sites, on r²SCAN's lattice from our DFT code, with the Γ point alone, a cutoff of 405 eV and the PAW files Ga_d_GW, O and Si_GW. The starting structure and the spin came from an earlier search over sites, shapes and spins, in r²SCAN and HSE06 in our DFT code. HSE06 relaxed it at that spin, aiming at forces under 0.05 eV/Å. Each method was then made self-consistent at that one structure and spin, from HSE06's orbitals. The contact term includes VASP's perturbative term for the core's polarisation at O, which VASP finds with a GGA's potential in every method. It leaves out the frozen core's polarisation at Ga and Si. The calculation is scalar-relativistic, with no spin–orbit coupling, and so has no g shift and no orbital term. It has no vibrations either. Nuclear spins, moments and abundances are from EasySpin's table, after Stone (IAEA INDC(NDS)-0658 and 0650).", "lab_check": "For nuclei other than transition-metal guests' own, the method passed its check against 73 measured couplings of 45 centres: HSE06's median error in a coupling's size was 7%, with 65 within 30%. DD-PBE0's was 7%, r²SCAN's 10% and PBEsol's 19%. HSE06's median error in 16 measured quadrupole couplings' sizes was 8%, and 58 of 71 centres had the point group of their source's model. Signs weren't checked, and many of the measured values were read from abstracts or from others' tables. Another 8 measured centres have no finished calculation.", "known_error": "In tests in HSE06 on a few centres, the largest coupling of the atom with the most spin changed by up to 7% in a cell twice as large (5 centres, in SiC, AlN, Si₃N₄ and HfO₂), by up to 3% with a higher cutoff and finer grids (9 centres), and by under 1% when relaxed further (10). In the first two of those tests, weaker couplings changed by up to 11% and 6%. All of those were at the Γ point. For five more centres in smaller cells of InGaZnO₄, In₂O₃ and ZnO, three of them at a mean-value point, the higher cutoff and finer grids changed none by over 4%. In narrower gaps the spin reaches further, and the errors are larger: for Se⁺ in Si, in PBEsol, 512 sites on a mesh changed the nearest Si's coupling by about 20%, and a weaker one by over a factor of two. Each PAW file was tested on a few small radicals or free ions, against all-electron X2C in PySCF in the same functional, with the coupling's operator by our own code. Each isotope below has VASP's error in a for the worst test with s-like spin, and for the worst with pure p or d spin, whose a comes from polarisation alone, where there was such a test. Those errors are percentages of the all-electron HSE06 value, and a positive one lies on the side away from zero. With p or d spin, much of r²SCAN's and PBEsol's difference from HSE06 in a is this error in the core's treatment, so b and the atoms' spins compare the functionals more fairly. The field gradients weren't tested in that way. Quadrupole couplings of B, Zn, Ga, Ge and In may be somewhat off. Searching 61 defects again, with three times the random moves, found a lower state at 7 of their 183 stable charges (4%).", "definitions": "Couplings are for H = S·A·I, with the state's whole spin S, and include the sign of the isotope's magnetic moment. The isotropic part a is the contact term. The axial part b is half of the dipolar principal value of largest size, so an axial tensor has a + 2b along its axis and a − b across it. At g = 2, 28.0 MHz splits a line by 1 mT. Vzz is the electric field gradient's principal value of largest size, and η is |Vxx − Vyy|/|Vzz|. In the methods other than HSE06, b and Vzz are from the principal values whose axes lie nearest to HSE06's. An atom's spin is the net spin, in electrons, of all the space that is nearer to it than to any other atom, so a vacancy's is shared among its neighbours. The parts by angular momentum are those within its PAW sphere, which misses much of a diffuse orbital and can take in some of a neighbour's. Places are in Å from the defect's middle. They and the axes are in the Cartesian frame of the primitive cell below. A small v is a vacancy.", "notes": ["DD-PBE0 gathers the spin more tightly, and has a force of 0.6 eV/Å at this structure. In a host that screens so weakly HSE06 can still spread a hole too far."], "structure_in_HSE06": {"in_words": "One Ga lies on a 4-fold site of Si, with 4 O at 1.76 to 2.00 Å.", "atoms_as_element_x_y_z_spin": ["Ga 0.00 0.00 0.00 -0.01", "O -0.57 1.42 -0.86 0.01", "O 1.71 0.06 0.43 0.00", "O -1.07 -0.86 1.13 0.04", "O -0.08 -1.41 -1.42 0.86"]}, "spin_on_all_atoms_by_element": {"HSE06": {"Ga": -0.01, "O": 1.02, "Si": -0.01}, "DD-PBE0": {"Ga": -0.01, "O": 1.01, "Si": -0.01}, "r²SCAN": {"Ga": -0.01, "O": 1.02, "Si": -0.01}, "PBEsol": {"Ga": -0.01, "O": 1.02, "Si": -0.01}}, "isotopes": {"⁶⁹Ga": {"I": "3/2", "γ/2π_MHz/T": 10.248, "Q_barn": 0.171, "natural_abundance_percent": 60.108, "tests_on_radicals": {"with s-like spin": {"all_electron_a_in_HSE06_MHz": 1783, "VASP's_error_percent": {"HSE06": -1, "r²SCAN": -3, "PBEsol": 0}}, "with pure p spin": {"all_electron_a_in_HSE06_MHz": -310, "VASP's_error_percent": {"HSE06": 22, "r²SCAN": 31, "PBEsol": 5}}, "VASP's_error_in_b_in_HSE06_percent": -2}}, "¹⁷O": {"I": "5/2", "γ/2π_MHz/T": -5.774, "Q_barn": -0.0256, "natural_abundance_percent": 0.038, "tests_on_radicals": {"with s-like spin": {"all_electron_a_in_HSE06_MHz": -275, "VASP's_error_percent": {"HSE06": 3, "r²SCAN": 15, "PBEsol": 6}}, "with pure p spin": {"all_electron_a_in_HSE06_MHz": -58.8, "VASP's_error_percent": {"HSE06": 5, "r²SCAN": 69, "PBEsol": 19}}, "VASP's_error_in_b_in_HSE06_percent": 2}}, "²⁹Si": {"I": "1/2", "γ/2π_MHz/T": -8.465, "natural_abundance_percent": 4.6832, "tests_on_radicals": {"with s-like spin": {"all_electron_a_in_HSE06_MHz": -416, "VASP's_error_percent": {"HSE06": 1, "r²SCAN": -5, "PBEsol": 2}}, "with pure p spin": {"all_electron_a_in_HSE06_MHz": -145, "VASP's_error_percent": {"HSE06": 3, "r²SCAN": -15, "PBEsol": 8}}, "VASP's_error_in_b_in_HSE06_percent": -1}}}, "about_the_shells": "No symmetry was imposed on the runs. The approximate point group has those of the crystal's operations that keep the nearby atoms within 0.07 Å (0.2 Å in a flexible network, if its bonds match), and the main spins and their couplings within 15%, in HSE06 or on a mesh if one was run. Spins and tensors are averaged over it, since the supercell and its k-point often have less symmetry than the defect. Where they split like nuclei by more than that, the group found is too low. A shell is the nuclei of one element that lie about as far from the defect's middle and whose principal values match within about 5% of the largest, by symmetry or by chance. Its values are their mean, and its place, neighbours and axis are those of one of them. Only the defect's own atoms, those with the most spin and the most strongly coupled are given, and none that lies nearly as close to the defect's image in the next cell. The values are for one frozen structure, whose spin can be gathered on fewer atoms than ESR finds. A real centre that hops or tunnels between like distortions shows their average, and one on another of the host's sites may differ.", "approximate_point_group": "C1", "shells": [{"nucleus": "⁶⁹Ga", "count": 1, "role": "the defect's own", "place_Å": "0.00 0.00 0.00", "from_the_nearest_atom_with_the_most_spin_Å": 2.0, "neighbours": "4 O at 1.76 to 2.00 Å", "spin_on_each_atom": {"HSE06": -0.007, "DD-PBE0": -0.006, "r²SCAN": -0.01, "PBEsol": -0.008}, "spin_in_its_sphere_in_HSE06": {"s": -0.003, "p": -0.007, "d": -0.001}, "isotropic_a_MHz": {"HSE06": -37.9, "DD-PBE0": -32.2, "r²SCAN": -48.7, "PBEsol": -54.8}, "axial_b_MHz": {"HSE06": -1.26, "DD-PBE0": -1.12, "r²SCAN": -1.84, "PBEsol": -1.7}, "principal_values_in_HSE06_MHz": [-40.4, -37.2, -36.1], "axis_of_b_in_HSE06": "0.27 0.68 0.68", "quadrupole_coupling_eQVzz/h_MHz": {"HSE06": 65.3, "DD-PBE0": 68.6, "r²SCAN": 59.5, "PBEsol": 54.8}, "η_in_HSE06": 0.1}, {"nucleus": "¹⁷O", "count": 1, "role": "the one with the most spin in HSE06", "place_Å": "-0.08 -1.41 -1.42", "neighbours": "1 Si at 1.69 Å and 1 Ga at 2.00 Å", "spin_on_each_atom": {"HSE06": 0.856, "DD-PBE0": 0.926, "r²SCAN": 0.725, "PBEsol": 0.562}, "spin_in_its_sphere_in_HSE06": {"s": 0.012, "p": 0.68}, "isotropic_a_MHz": {"HSE06": -49.5, "DD-PBE0": -64.0, "r²SCAN": -86.0, "PBEsol": -20.2}, "core's_part_of_a_in_HSE06_MHz": 108, "axial_b_MHz": {"HSE06": -128, "DD-PBE0": -137, "r²SCAN": -110, "PBEsol": -83.1}, "principal_values_in_HSE06_MHz": [-306, 79.7, 78.2], "axis_of_b_in_HSE06": "-0.45 -0.59 0.67", "quadrupole_coupling_eQVzz/h_MHz": {"HSE06": -13.7, "DD-PBE0": -15.0, "r²SCAN": -11.0, "PBEsol": -7.22}, "η_in_HSE06": 0.58}, {"nucleus": "²⁹Si", "count": 1, "place_Å": "0.97 -2.61 -1.97", "from_the_nearest_atom_with_the_most_spin_Å": 1.69, "neighbours": "4 O at 1.59 to 1.69 Å", "spin_on_each_atom": {"HSE06": -0.01, "DD-PBE0": -0.008, "r²SCAN": -0.012, "PBEsol": -0.007}, "spin_in_its_sphere_in_HSE06": {"s": -0.004, "p": -0.01, "d": -0.001}, "isotropic_a_MHz": {"HSE06": 33.3, "DD-PBE0": 35.2, "r²SCAN": 31.5, "PBEsol": 24.5}, "axial_b_MHz": {"HSE06": -0.87, "DD-PBE0": -0.81, "r²SCAN": -0.63, "PBEsol": -0.57}, "principal_values_in_HSE06_MHz": [34.7, 33.7, 31.5], "axis_of_b_in_HSE06": "0.72 -0.63 -0.29"}, {"nucleus": "¹⁷O", "count": 1, "place_Å": "1.82 -1.82 -3.07", "from_the_nearest_atom_with_the_most_spin_Å": 2.54, "neighbours": "2 Si at 1.59 to 1.63 Å", "spin_on_each_atom": {"HSE06": 0.075, "DD-PBE0": 0.051, "r²SCAN": 0.089, "PBEsol": 0.093}, "spin_in_its_sphere_in_HSE06": {"s": 0.001, "p": 0.069}, "isotropic_a_MHz": {"HSE06": -3.84, "DD-PBE0": -5.76, "r²SCAN": -7.98, "PBEsol": -1.4}, "core's_part_of_a_in_HSE06_MHz": 11.6, "axial_b_MHz": {"HSE06": -14.0, "DD-PBE0": -10.3, "r²SCAN": -16.0, "PBEsol": -15.4}, "principal_values_in_HSE06_MHz": [-31.9, 10.3, 10.1], "axis_of_b_in_HSE06": "0.72 -0.53 -0.45", "quadrupole_coupling_eQVzz/h_MHz": {"HSE06": -5.16, "DD-PBE0": -5.47, "r²SCAN": -4.79, "PBEsol": -4.77}, "η_in_HSE06": 0.59}, {"nucleus": "¹⁷O", "count": 1, "place_Å": "-1.07 -0.86 1.13", "from_the_nearest_atom_with_the_most_spin_Å": 2.79, "neighbours": "1 Si at 1.60 Å and 1 Ga at 1.77 Å", "spin_on_each_atom": {"HSE06": 0.042, "DD-PBE0": 0.018, "r²SCAN": 0.09, "PBEsol": 0.118}, "spin_in_its_sphere_in_HSE06": {"s": 0.001, "p": 0.038}, "isotropic_a_MHz": {"HSE06": -8.56, "DD-PBE0": -7.53, "r²SCAN": -13.7, "PBEsol": -6.33}, "core's_part_of_a_in_HSE06_MHz": 6.05, "axial_b_MHz": {"HSE06": -7.63, "DD-PBE0": -3.71, "r²SCAN": -15.0, "PBEsol": -18.4}, "principal_values_in_HSE06_MHz": [-23.8, -0.99, -0.87], "axis_of_b_in_HSE06": "0.01 0.43 0.90", "quadrupole_coupling_eQVzz/h_MHz": {"HSE06": -4.92, "DD-PBE0": -5.14, "r²SCAN": -4.15, "PBEsol": -3.86}, "η_in_HSE06": 0.27}, {"nucleus": "²⁹Si", "count": 1, "place_Å": "2.40 -0.46 -3.75", "from_the_nearest_atom_with_the_most_spin_Å": 3.53, "neighbours": "4 O at 1.60 to 1.63 Å", "spin_on_each_atom": {"HSE06": 0.0, "DD-PBE0": 0.0, "r²SCAN": -0.001, "PBEsol": 0.0}, "spin_in_its_sphere_in_HSE06": {"p": -0.001}, "isotropic_a_MHz": {"HSE06": 2.72, "DD-PBE0": 2.18, "r²SCAN": 3.58, "PBEsol": 3.23}, "axial_b_MHz": {"HSE06": -0.42, "DD-PBE0": -0.39, "r²SCAN": -0.41, "PBEsol": -0.39}, "principal_values_in_HSE06_MHz": [3.21, 3.07, 1.89], "axis_of_b_in_HSE06": "0.71 0.29 -0.65"}, {"nucleus": "²⁹Si", "count": 1, "place_Å": "-2.53 -0.55 1.70", "from_the_nearest_atom_with_the_most_spin_Å": 4.06, "neighbours": "4 O at 1.60 to 1.62 Å", "spin_on_each_atom": {"HSE06": 0.0, "DD-PBE0": 0.0, "r²SCAN": -0.001, "PBEsol": 0.0}, "spin_in_its_sphere_in_HSE06": {"d": 0.001}, "isotropic_a_MHz": {"HSE06": 1.77, "DD-PBE0": 0.37, "r²SCAN": 5.48, "PBEsol": 6.55}, "axial_b_MHz": {"HSE06": -0.38, "DD-PBE0": -0.3, "r²SCAN": -0.44, "PBEsol": -0.44}, "principal_values_in_HSE06_MHz": [2.24, 2.07, 1.0], "axis_of_b_in_HSE06": "0.91 -0.16 -0.37"}], "agreement_between_methods": {"about": "Each is against HSE06. The overlap is 1 − Σ|s − s′|/Σ(|s| + |s′|) over all atoms, and is 1 where their spins are the same. The counts and the mean are over the shells above that have a principal value of 5 MHz or more in HSE06, and the mean is of the changes' sizes, in the principal value whose axis lies nearest to that of HSE06's largest.", "DD-PBE0": {"overlap_of_the_atoms'_spins": 0.93, "shells_with_the_same_sign_of_a": "5 of 5", "same_strongest_shell": true, "mean_change_in_the_largest_principal_value_percent": 17}, "r²SCAN": {"overlap_of_the_atoms'_spins": 0.87, "shells_with_the_same_sign_of_a": "5 of 5", "same_strongest_shell": true, "mean_change_in_the_largest_principal_value_percent": 29}, "PBEsol": {"overlap_of_the_atoms'_spins": 0.71, "shells_with_the_same_sign_of_a": "5 of 5", "same_strongest_shell": true, "mean_change_in_the_largest_principal_value_percent": 39}}, "host_crystal": {"space_group": "P3_221", "primitive_cell_Å": ["4.9192 0.0000 0.0000", "-2.4596 4.2602 0.0000", "0.0000 0.0000 5.4160"], "supercell_matrix": [[-2, 1, 0], [-2, -3, 0], [2, 1, 2]], "nearest_image_Å": 13}, "run_times": ["a rough start in PBEsol or PBEsol+U, an HSE06 relaxation, and the couplings in HSE06 and then in the three other methods, in VASP (144 atoms): 5,238 s on 16 vCPUs (AMD EPYC)."]}